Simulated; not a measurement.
{"title": "BH₃(g) → BH₂* + H*, at the two atoms of one dimer (bare Ge and bare Ge) on Ge(001)-2×1", "sort": "dissociative adsorption", "process": "epitaxy on Ge from the vapour, or its doping, pretreatment or contamination", "equation": "BH₃(g) → BH₂* + H*", "surface": "Ge(001)-2×1: rows of dimers, eight to a cell. It is clean. The site is the two atoms of one dimer (Ge and Ge), which are bare. In the equation, * marks a group on the surface.", "molecules": ["borane"], "series": [{"series": "dissociative adsorption, as the crystal changes (reaction: BH₃(g) → BH₂* + H*; face: (001)-2×1; cover of the other sites: none; site: the two atoms of one dimer)", "what_changes": "the crystal", "here": "Ge, at the two atoms of one dimer (bare Ge and bare Ge)"}, {"series": "dissociative adsorption, as the reaction changes (crystal: Ge; face: (001)-2×1; cover of the other sites: none; at the two atoms of one dimer (bare Ge and bare Ge))", "what_changes": "the reaction", "here": "BH₃(g) → BH₂* + H*"}, {"series": "dissociative adsorption, as the crystal changes (reaction: BH₃(g) → BH₂* + H*; face: (001)-2×1; cover of the other sites: none; strain: that of growth on Ge; at the two atoms of one dimer (bare Ge and bare Ge))", "what_changes": "the crystal", "here": "Ge"}, {"series": "dissociative adsorption, as the face changes (reaction: BH₃(g) → BH₂* + H*; crystal: Ge; cover of the other sites: none)", "what_changes": "the face", "here": "(001)-2×1, at the two atoms of one dimer (bare Ge and bare Ge)"}, {"series": "dissociative adsorption, as the cover of the other sites changes (reaction: BH₃(g) → BH₂* + H*; crystal: Ge; face: (001)-2×1; at the two atoms of one dimer (bare Ge and bare Ge))", "what_changes": "the cover of the other sites", "here": "none"}, {"series": "dissociative adsorption, as the site changes (reaction: BH₃(g) → BH₂* + H*; crystal: Ge; face: (001)-2×1; cover of the other sites: none)", "what_changes": "the site", "here": "at the two atoms of one dimer (bare Ge and bare Ge)"}, {"series": "dissociative adsorption, as the site's atoms change (reaction: BH₃(g) → BH₂* + H*; crystal: Ge; face: (001)-2×1; cover of the other sites: none; site: the two atoms of one dimer)", "what_changes": "the site's atoms", "here": "at the two atoms of one dimer (bare Ge and bare Ge)"}, {"series": "dissociative adsorption, as the strain changes (reaction: BH₃(g) → BH₂* + H*; crystal: Ge; face: (001)-2×1; cover of the other sites: none; at the two atoms of one dimer (bare Ge and bare Ge))", "what_changes": "the strain", "here": "none"}, {"series": "dissociative adsorption, as the top layers change (reaction: BH₃(g) → BH₂* + H*; crystal: Ge; face: (001)-2×1; cover of the other sites: none; site: the two atoms of one dimer)", "what_changes": "the top layers", "here": "the crystal's own, at the two atoms of one dimer (bare Ge and bare Ge)"}], "method": {"slab": "The slab has 7 atomic layers, and was built at the bulk's r²SCAN+rVV10 lattice constants. Its lowest two layers are held, as is the underside's ending of H. The top's reconstruction and cover were chosen, and weren't tested against others. For this record DFT relaxed all but the 64 held atoms of the slab's 144 (Ge₁₁₂H₃₂), in a periodic cell of 16.00 by 16.00 Å at 90° (2.56 nm²) that is 25 Å high.", "dft": "Plane-wave PAW DFT in our DFT code, with a cutoff of 510 eV (around which the plane waves fade out), the single k-point (0.25, 0.25), Gaussian smearing of 0.02 eV and a dipole correction. Each gas is one molecule in a box, at the same cutoff. Structures were converged on r²SCAN+rVV10's own forces, to 0.03 eV/Å unless a doubt says otherwise, by our optimiser, in which a learned potential only chooses the next point. Each energy is then a single point with a search for lower electronic states, magnetic ones included. The values in HSE06-D3(BJ), rev-vdW-DF2 and RPBE are such single points on r²SCAN+rVV10's structures, and not those methods' own minima or saddles. RPBE has no dispersion term, so can put a state that dispersion binds, as it does a large adsorbed molecule, far too high.", "search": "Paths were searched with the potential PET-MAD (PET-MAD-S 1.6, learned from r²SCAN without spin), with D3(BJ) added. From 2 choices of reacting atoms it relaxed 210 poses with the bonds half made, tried to climb from 22 of them to saddles, and drove the bonds from 20 other starts, and found 19 paths, repeats included. Some of those tries were on this slab with its other bare atoms of group IV capped by H, since the potential can let them catch the fragments. A saddle from there was only a first guess on the bare slab. 3 of the lowest paths were then tried in DFT. The record gives one that runs downhill from the gas if there is one, and otherwise the lowest, preferring those without side reactions. Each saddle has a negative curvature in DFT, and was followed down on both sides. A lower path, or another reaction altogether, may exist. Any barrier between the gas and the path's start wasn't searched for in DFT. For the product, DFT also began from a like step's form, with this step's elements put in and relaxed on a learned potential.", "zero_point_terms": "They are harmonic, from the vibrations of 10 atoms at and around the reacting bonds, with all the others held. Each is for r²SCAN+rVV10's own states, and needn't suit a method whose value is between others.", "warnings": "The optimiser's points go through the program's interface for dynamics, which can warn of a trajectory's energy whenever the search jumps to an unrelated structure. A real change of electronic state at a given structure shows against its single point, and is then listed as a doubt."}, "known_errors": ["This sort of step missed our check against measurements. Against 3 measured activation energies of hydrides' and HCl's sticking on Si(001) and Ge(001), with zero-point terms added and the lowest of our mechanisms for each, r²SCAN+rVV10 was off by 0.33 eV on average (98% of their mean size), and too low in each. On the same structures the error was 0.26 eV (77%) in HSE06-D3(BJ), 0.21 eV (62%) in rev-vdW-DF2, 0.19 eV (57%) in RPBE. An apparent activation energy of sticking is only a rough measure of the saddle's energy from the gas.", "In 94 random steps of this kind, a second search with two to four times the tries found a path more than 0.1 eV lower, or one with no barrier, in 6, where barriers averaged 1.0 eV. Six slower ones hadn't ended, and neither search can find a mechanism that wasn't among its routes.", "On our structures, mostly of non-metals, VASP's single points repeated 133 of r²SCAN+rVV10's barriers to 0.008 eV on average (1% of their mean size), and 159 reaction energies to 0.012 eV (1%). A finer k-mesh moved such values by under 0.01 eV on average (under 1%), and by 0.17 eV at most.", "Energies are electronic ones, extrapolated to no smearing, with no zero-point, thermal or entropy terms and no spin–orbit coupling. They hold for this slab and coverage, and the slab's size wasn't varied for this case."], "doubts": ["Some of these results are doubtful; see the notes after them."], "reacting_bonds": {"site_and_mechanism": "BH₂ goes to a surface Ge atom and H to the other", "bonds_to_form": ["B145–Ge12", "H146–Ge11"], "bonds_to_break": ["B145–H146"]}, "outcome": "One saddle was found on the path.", "values": [{"quantity": "barrier", "definition": "The energy of the saddle less that of the path's start.", "eV": {"r²SCAN+rVV10": 0.13, "HSE06-D3(BJ)": 0.14, "rev-vdW-DF2": 0.18, "RPBE": 0.18}, "agreement": "The slab's 3 methods with dispersion span 0.05 eV, or 38% of r²SCAN+rVV10's value.", "zero_point_term_to_add_eV": {"r²SCAN+rVV10": -0.05}}, {"quantity": "saddle's energy from the gas", "definition": "The energy of the saddle less that of the reactants apart. It's negative where the saddle lies below the gas's level.", "eV": {"r²SCAN+rVV10": -1.35, "HSE06-D3(BJ)": -1.31, "rev-vdW-DF2": -1.01, "RPBE": -0.69}, "agreement": "The slab's 3 methods with dispersion agree on the sign, and span 0.34 eV, or 25% of r²SCAN+rVV10's value. RPBE, without dispersion, has the same sign as r²SCAN+rVV10.", "zero_point_term_to_add_eV": {"r²SCAN+rVV10": 0.04}}, {"quantity": "reverse barrier", "definition": "The energy of the saddle less that of the path's end.", "eV": {"r²SCAN+rVV10": 0.16, "HSE06-D3(BJ)": 0.18, "rev-vdW-DF2": 0.21, "RPBE": 0.17}, "agreement": "The slab's 3 methods with dispersion span 0.05 eV, or 31% of r²SCAN+rVV10's value.", "zero_point_term_to_add_eV": {"r²SCAN+rVV10": -0.02}}, {"quantity": "adsorption energy", "definition": "The energy of the path's start less that of the reactants apart. It's negative where the gas binds. In that state Ge12–B145 formed already, though none of the step's bonds has parted. Only places near the reacting sites were searched.", "eV": {"r²SCAN+rVV10": -1.48, "HSE06-D3(BJ)": -1.45, "rev-vdW-DF2": -1.18, "RPBE": -0.88}, "agreement": "The slab's 3 methods with dispersion agree on the sign, and span 0.30 eV, or 20% of r²SCAN+rVV10's value. RPBE, without dispersion, has the same sign as r²SCAN+rVV10.", "zero_point_term_to_add_eV": {"r²SCAN+rVV10": 0.09}}, {"quantity": "reaction energy", "definition": "The energy of the path's end less that of the reactants apart. It's negative where the step releases energy. The product is the minimum in which this path ends, and may not be the lowest.", "eV": {"r²SCAN+rVV10": -1.51, "HSE06-D3(BJ)": -1.48, "rev-vdW-DF2": -1.22, "RPBE": -0.86}, "agreement": "The slab's 3 methods with dispersion agree on the sign, and span 0.29 eV, or 19% of r²SCAN+rVV10's value. RPBE, without dispersion, has the same sign as r²SCAN+rVV10.", "zero_point_term_to_add_eV": {"r²SCAN+rVV10": 0.06}}, {"quantity": "reaction energy to the lowest product found", "definition": "The same equation's energy, to the lowest product found, which DFT relaxed from a form that this or a like step had reached. This case's series take this value. Its route or site, before it relaxed: BH₂ goes to a surface Ge atom and H to the other. In it Ge11 is bonded to H146, Ge23, Ge27 and Ge12; Ge12 is bonded to B145, Ge24, Ge11 and Ge28; B145 is bonded to H148, H147, Ge12 and Ge28; H146 is bonded to Ge11.", "eV": {"r²SCAN+rVV10": -1.68, "HSE06-D3(BJ)": -1.65, "rev-vdW-DF2": -1.35, "RPBE": -0.98}, "agreement": "The slab's 3 methods with dispersion agree on the sign, and span 0.33 eV, or 20% of r²SCAN+rVV10's value. RPBE, without dispersion, has the same sign as r²SCAN+rVV10."}], "rate_constants": {"about": "log₁₀ of rates in s⁻¹ over one saddle at one site, by harmonic transition-state theory. Each takes its method's energies, and r²SCAN+rVV10's quantum vibrations of the atoms that the zero-point terms cover, with those under 50 cm⁻¹ raised to that. The spread is that of the methods with dispersion. It isn't the whole error, since tunnelling, other paths, anharmonic motion and the other atoms' entropy are left out. None is given where a barrier is too low for the theory, or from a molecule that the method binds by under 3kT. They haven't been checked against measurements, and aren't rates of growth or etching.", "tables": [{"of": "From the path's start over the saddle. The molecule can desorb instead, so this doesn't rank gases by how readily they react.", "rates": [{"celsius": 300, "log10_per_second": {"r²SCAN+rVV10": 12.1, "HSE06-D3(BJ)": 12.0, "rev-vdW-DF2": 11.7, "RPBE": 11.7}, "spread_in_decades": 0.4}, {"celsius": 400, "log10_per_second": {"r²SCAN+rVV10": null, "HSE06-D3(BJ)": 12.2, "rev-vdW-DF2": 11.9, "RPBE": 11.9}}, {"celsius": 500, "log10_per_second": {"r²SCAN+rVV10": null, "HSE06-D3(BJ)": null, "rev-vdW-DF2": 12.1, "RPBE": 12.0}}]}, {"of": "Backwards from the path's end over the saddle.", "rates": [{"celsius": 300, "log10_per_second": {"r²SCAN+rVV10": 11.6, "HSE06-D3(BJ)": 11.5, "rev-vdW-DF2": 11.2, "RPBE": 11.6}, "spread_in_decades": 0.4}, {"celsius": 400, "log10_per_second": {"r²SCAN+rVV10": 11.9, "HSE06-D3(BJ)": 11.8, "rev-vdW-DF2": 11.5, "RPBE": 11.8}, "spread_in_decades": 0.4}, {"celsius": 500, "log10_per_second": {"r²SCAN+rVV10": 12.0, "HSE06-D3(BJ)": 11.9, "rev-vdW-DF2": 11.7, "RPBE": 12.0}, "spread_in_decades": 0.3}]}]}, "states": {"about": "All of these are r²SCAN+rVV10's, unless a key names another method. An atom's number is its place in the cell, and a bonded neighbour is any atom within about 1.3 times the sum of the covalent radii, which at a saddle can be a mere contact. Energies count from the surface before the step, with any arriving gas far away. An imaginary wavenumber is from DFT's curvature along a direction that the optimiser's model gave, so its size is a lower limit. Stiff vibrations are the harmonic ones above 1300 cm⁻¹, of the atoms around the reacting bonds alone. Bader's charges are left out where their basins were doubtful, and on a slab with covalent bonds between like atoms, where their signs can mislead. Löwdin's are on another scale, and are too positive by the electrons that their orbitals miss, as their mean shows. A slab's gap and edges are those of the whole thin slab at its k-points, surface states and underside included, so they aren't the material's own. Those points omit Γ, so they can overstate even the slab's gap, and serve only to compare states. Where a molecule has no bound empty level, its LUMO is a state of its box. The dipole is the whole cell's, and is positive where its positive end is on top.", "in_order": [{"state": "the surface before the step", "is": "a minimum", "bonded_neighbours_Å": {"Ge11": "Ge27 2.44, Ge23 2.44, Ge12 2.53", "Ge12": "Ge24 2.53, Ge28 2.53, Ge11 2.53"}, "loewdin_charges_e": {"Ge11": 0.2, "Ge12": -0.09, "mean of all atoms": 0.03}, "gap_eV": {"r²SCAN+rVV10": 0.72, "HSE06-D3(BJ)": 1.07}, "band_edges_from_the_vacuum_eV": {"r²SCAN+rVV10": {"highest_filled": -5.14, "lowest_empty": -4.41}, "HSE06-D3(BJ)": {"highest_filled": -5.23, "lowest_empty": -4.15}}, "dipole_e_Å": -0.1}, {"state": "the arriving gas", "is": "a molecule of BH₃", "lengths_Å": {"B145–H146": 1.19}, "stiff_vibrations_per_cm": [2560, 2691, 2692], "bonded_neighbours_Å": {"B145": "H147 1.19, H148 1.19, H146 1.19", "H146": "B145 1.19"}, "loewdin_charges_e": {"B145": 0.02, "H146": 0.06, "mean of all atoms": 0.05}, "homo_lumo_gap_eV": {"r²SCAN+rVV10": 6.27, "HSE06-D3(BJ)": 7.17}}, {"state": "the path's start", "is": "a minimum", "energy_eV": -1.48, "lengths_Å": {"B145–Ge12": 2.11, "H146–Ge11": 1.71, "B145–H146": 1.37}, "stiff_vibrations_per_cm": [1460, 1518, 2533, 2636], "bonded_neighbours_Å": {"Ge11": "H146 1.71, B145 2.39, Ge23 2.46, Ge27 2.46, Ge12 2.51", "Ge12": "B145 2.11, Ge28 2.45, Ge24 2.45, Ge11 2.51", "B145": "H148 1.20, H147 1.20, H146 1.37, Ge12 2.11, Ge11 2.39", "H146": "B145 1.37, Ge11 1.71"}, "loewdin_charges_e": {"Ge11": 0.22, "Ge12": 0.11, "B145": -0.44, "H146": 0.09, "mean of all atoms": 0.03}, "gap_eV": {"r²SCAN+rVV10": 0.76, "HSE06-D3(BJ)": 1.11}, "dipole_e_Å": -0.22, "other_bonds_since_the_reactants": "Ge11–B145 formed"}, {"state": "the saddle", "is": "a saddle", "energy_eV": -1.35, "lengths_Å": {"B145–Ge12": 2.02, "H146–Ge11": 1.58, "B145–H146": 1.94}, "angles_deg": {"H146–B145–Ge12": 106, "B145–H146–Ge11": 92}, "imaginary_wavenumber_per_cm": 353, "stiff_vibrations_per_cm": [1897, 2568, 2677], "bonded_neighbours_Å": {"Ge11": "H146 1.58, Ge27 2.45, Ge23 2.46, Ge12 2.57, B145 2.54", "Ge12": "B145 2.02, Ge28 2.44, Ge24 2.44, Ge11 2.57", "B145": "H148 1.19, H147 1.19, Ge12 2.02, Ge11 2.54", "H146": "Ge11 1.58"}, "loewdin_charges_e": {"Ge11": 0.13, "Ge12": 0.15, "B145": -0.31, "H146": 0.03, "mean of all atoms": 0.03}, "gap_eV": {"r²SCAN+rVV10": 0.76, "HSE06-D3(BJ)": 1.11}, "dipole_e_Å": -0.17}, {"state": "the path's end", "is": "a minimum", "energy_eV": -1.51, "lengths_Å": {"B145–Ge12": 1.99, "H146–Ge11": 1.55, "B145–H146": 2.92}, "stiff_vibrations_per_cm": [1990, 2499, 2586], "bonded_neighbours_Å": {"Ge11": "H146 1.55, B145 2.16, Ge23 2.44, Ge27 2.44", "Ge12": "B145 1.99, Ge28 2.43, Ge24 2.43", "B145": "H147 1.20, H148 1.20, Ge12 1.99, Ge11 2.16", "H146": "Ge11 1.55"}, "loewdin_charges_e": {"Ge11": 0.24, "Ge12": 0.41, "B145": -0.6, "H146": -0.03, "mean of all atoms": 0.03}, "gap_eV": {"r²SCAN+rVV10": 0.75, "HSE06-D3(BJ)": 1.1}, "dipole_e_Å": -0.26, "other_bonds_since_the_reactants": "Ge11–B145 formed, and Ge11–Ge12 parted"}]}, "structures": {"about": "Positions in Å of the reacting groups and the atoms that hold them, with the vacuum along +z. The slab is periodic in its plane, so two bonded atoms may be printed a cell apart. The minima and saddles are r²SCAN+rVV10's.", "the path's start": "Ge11 8.85 8.00 15.01; Ge12 11.32 8.00 15.41; Ge23 8.11 5.83 14.13; Ge24 11.89 6.03 14.08; Ge27 8.11 10.17 14.13; Ge28 11.89 9.97 14.08; B145 10.03 8.00 17.08; H146 8.71 8.00 16.71; H147 10.09 9.05 17.66; H148 10.10 6.95 17.66", "the saddle": "Ge11 8.72 8.00 15.17; Ge12 11.29 8.00 15.35; Ge23 8.12 5.86 14.12; Ge24 11.89 6.01 14.07; Ge27 8.12 10.14 14.12; Ge28 11.89 9.99 14.07; B145 10.34 8.01 17.13; H146 8.44 8.00 16.72; H147 10.19 9.06 17.67; H148 10.19 6.96 17.68", "the path's end": "Ge11 8.24 8.00 15.45; Ge12 11.38 8.00 15.34; Ge23 8.07 5.95 14.14; Ge24 11.95 6.01 14.07; Ge27 8.07 10.05 14.14; Ge28 11.95 9.99 14.07; B145 9.97 8.00 16.75; H146 7.06 8.00 16.46; H147 9.90 9.04 17.34; H148 9.90 6.95 17.34"}, "notes_on_the_results": {"doubts": ["By the path's end, Ge11–Ge12 parted too. The equation doesn't show that, and the energies include it."]}, "run_times": ["relaxations with the learned potential PET-MAD and D3(BJ) (144 atoms): 27 s on 8 vCPUs (AMD EPYC).", "r²SCAN+rVV10 relaxation in our DFT code, with the learned potential PET-MAD choosing the steps, 7 runs (144 to 148 atoms): 69 to 455 s each on 16 vCPUs (AMD EPYC, AMD EPYC 9755, Intel Xeon).", "r²SCAN+rVV10 single point in our DFT code, with a search for lower electronic states, 10 runs (144 to 148 atoms): 153 to 776 s each on 16 vCPUs (AMD EPYC, AMD EPYC 9755, Intel Xeon).", "search for the step's paths with the learned potential PET-MAD and D3(BJ), 2 runs (148 to 162 atoms): 2,593 to 3,201 s each on 16 vCPUs (AMD EPYC).", "r²SCAN+rVV10 relaxation of a molecule in our DFT code, with the learned potential PET-MAD choosing the steps (4 atoms): 18 s on 8 vCPUs (AMD EPYC).", "r²SCAN+rVV10 single point of a molecule in our DFT code, with a search for lower electronic states (4 atoms): 20 s on 8 vCPUs (AMD EPYC).", "r²SCAN+rVV10 search for saddles and their ends in our DFT code, with the learned potential PET-MAD choosing the steps (148 atoms): 1,735 s on 16 vCPUs (AMD EPYC).", "rev-vdW-DF2 single point in our DFT code, with a search for lower electronic states, 2 runs (144 to 148 atoms): 121 to 462 s each on 16 vCPUs (AMD EPYC, AMD EPYC 9755).", "RPBE single point in our DFT code, with a search for lower electronic states, 2 runs (144 to 148 atoms): 123 to 394 s each on 16 vCPUs (AMD EPYC, AMD EPYC 9755).", "HSE06-D3(BJ) single point in our DFT code, with a search for lower electronic states (148 atoms): 61 s on one H100.", "rev-vdW-DF2 single point of a molecule in our DFT code, with a search for lower electronic states (4 atoms): 9 s on 8 vCPUs (AMD EPYC).", "RPBE single point of a molecule in our DFT code, with a search for lower electronic states (4 atoms): 6 s on 8 vCPUs (AMD EPYC).", "HSE06-D3(BJ) single point of a molecule in our DFT code, with a search for lower electronic states (4 atoms): 12 s on 8 vCPUs (AMD EPYC).", "HSE06-D3(BJ) single point in our DFT code, with a search for lower electronic states (144 atoms): 33 s on one H200.", "rev-vdW-DF2 single points on 3 structures in our DFT code, with a search for lower electronic states (148 atoms): 690 s on 16 vCPUs (AMD EPYC).", "RPBE single points on 3 structures in our DFT code, with a search for lower electronic states (148 atoms): 645 s on 16 vCPUs (AMD EPYC).", "HSE06-D3(BJ) single points on 3 structures in our DFT code, with a search for lower electronic states (148 atoms): 112 s on one H200.", "r²SCAN+rVV10 force constants by finite differences in our DFT code, 4 runs (144 to 148 atoms): 751 to 2,805 s each on 16 vCPUs (AMD EPYC).", "r²SCAN+rVV10 force constants by finite differences in our DFT code (4 atoms): 39 s on 8 vCPUs (AMD EPYC)."]}